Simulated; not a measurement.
{"formula": "Pd3Ga7", "space_group": "Im-3m", "property": "vacancy", "of": {"defect": "Ga vacancy", "site": ["Ga", "12d", 0.25, 0, 0.5], "charge": 0}, "method": {"name": "r²SCAN supercell, relaxed in a fixed cell", "program": "dft", "known_error": "In 25 pure metals the vacancy's energy was 0.3 eV from the measured one on average and up to 1.1 eV off; no alloy or metallic compound was checked, and of magnetic compounds only two oxides, whose O vacancies were 0.3 and 0.9 eV too high."}, "notes": ["It is in a supercell of 80 atoms that repeats every 12.4 Å.", "In the compound the chemical potential of Ga is at most its element's, and wherever it is lower, the vacancy costs less by as much.", "An element's sites are numbered in the order in which the structure lists them."], "values": {"formation_energy_with_its_atom_put_in_its_element_eV": 1.28, "the_same_with_no_atom_moved_eV": 1.42, "element_as": "α-Ga (space group Cmce)", "change_of_net_moment_muB": 0.0}, "structure": {"cell": {"a": 8.78}, "sites": [["Pd", "12e", 0.3437, 0, 0], ["Ga", "12d", 0.25, 0, 0.5], ["Ga", "16f", 0.1638, 0.1638, 0.1638]], "relaxed_in": "r²SCAN", "starting_structure": "a calculated one from the Materials Project"}, "ground_state": {"method": "r²SCAN", "program": "dft", "energy_above_hull_meV_per_atom": 0, "magnetic_order": "none"}, "notes_on_the_results": {"notes": ["Of the sites that DFT relaxed, the cheapest is Ga1. The energy with no atom moved is rough, since it adds the gain by relaxing as found on the relaxation's coarser k-points.", "Relaxing moves the nearest atoms: 4 Pd by 0.09 Å outwards; 4 Ga by 0.15 Å inwards.", "The final run's finer k-points raised the vacancy's energy by 0.10 eV, which is included. A learned potential (PET-OMat) gave DFT its first guesses, and found no other low minimum by pushing the atoms around this vacancy. Also relaxed: Ga2 from its first guess, 0.47 eV higher (its largest move is Ga's 0.45 Å); Ga2 from a pushed guess, 0.59 eV higher (its largest move is Pd's 2.15 Å and its shortest new contact is Ga–Pd at 2.59 Å). That comparison is only on the relaxation's coarser k-points."]}, "run_times": {"this_property": ["The learned potential PET-OMat, relaxations of a supercell with a vacancy (79 atoms, 2 defect positions): 43 s on 16 vCPUs (Intel Xeon).", "r²SCAN relaxation in a fixed cell, 5 runs (16 k-points): from 39 s to 94 s (both of those: 79 atoms, 5 steps) on 16 vCPUs (AMD EPYC), summing to 4.5 min.", "r²SCAN single point, 12 runs: from 11 s (20 atoms, 500 k-points) to 2.6 min (79 atoms, 5×5×5 k-mesh) on 16 vCPUs (AMD EPYC), summing to 13 min.", "r²SCAN single point (20 atoms, 4×4×4 k-mesh): 7 s on 4 vCPUs (AMD EPYC).", "Together these used 4.9 vCPU-hours.", "Its runs, timed or not, include those on the perfect crystal, but not any shared ones behind its element's energy."]}}